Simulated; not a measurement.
{"material": "SrSnO₃/SrHfO₃ on LaInO₃(001)", "family": "junctions of perovskite oxides", "design": {"substrate": "LaInO3", "face": "001", "first": "SrSnO3", "second": "SrHfO3"}, "junction": "SrSnO₃/SrHfO₃ on LaInO₃(001)", "structure": "perovskite", "substrate": "LaInO₃", "face": "(001)", "method": {"program": "dft", "version": "0.2.0 for most permittivities and relaxations of superlattices", "settings": "PAW at 520 eV. Each layer is relaxed in r²SCAN as a strained bulk crystal. Its band edges are those of a dielectric-dependent hybrid, which is PBE0 with its share of exact exchange set once to the inverse of the layer's electronic permittivity in r²SCAN. r²SCAN adds the shifts from a finer k-mesh and from spin–orbit coupling. The potentials at the atoms of an r²SCAN superlattice line up the two layers, whose middles are held while the interfaces relax, and the barriers are the mean of its two interfaces'."}, "check_against_measurements": {"summary": "The barrier for holes was compared with five measured junctions (Schafranek et al., 2011; Treske et al., 2015; Baniecki et al., 2017; Kim et al., 2019; Hoffmann et al., 2026), which are too few for a verdict. Two of the five are photoemission values that their authors think 0.3 and 0.4 eV too small, and two more junctions were left out since laboratories disagree. Its mean error was 0.58 eV in a value, more than the measured values' mean size of 0.34 eV, and 0.43 eV in a change between two junctions, which beats predicting no change (0.73 eV) only through one of the five. Two barriers calculated as 1.1 eV were measured as 0.16 and 0.30 eV, and one calculated as −0.54 eV as 0.15 eV. HSE06, which hadn't been chosen beforehand, did better on the same five, with 0.37 eV in a value and 0.16 eV in a change. The barrier for electrons did worse than predicting no change, with a mean error of 1.2 eV on six junctions, whose values were derived from valence offsets and gaps, or from tunnelling fits that their authors call underestimates (Kim et al., 2017 and 2019; Cho et al., 2021). Alloys and the gaps are unchecked.", "properties": {"barrier for holes": {"bar": "missed, with too few cases, an error in a change of 0.43 eV, against a bar of 0.35 and 0.73 for predicting no change, and an error in a value of 0.58 eV, against a bar of 0.17", "least_change_taken_as_resolved": "0.75 eV"}}, "failed": {"barrier for electrons": "an error in a change of 0.83 eV, against a bar of 0.13 and 0.27 for predicting no change"}}, "warnings": "An alloy is one small ordered cell, the interfaces are undoped, and the atoms don't vibrate. Whether a layer could be grown, or would relax its strain, separate or take another structure, is untested. Each bulk layer keeps a centre of inversion, so a ferroelectric is calculated unpolarised. The superlattice's free planes can polarise. In five junctions with a titanate, barring their moves in the plane changed the r²SCAN line-up by up to 0.05 eV. Relaxed in the DFT code's r²SCAN, eleven alloys' lattice constants lay from 0.1% below to 0.8% above the interpolated ones, so an alloy's strains can be out by that much. Two B cations in equal amounts are in rock-salt order, whose gap may be far from a random alloy's. The layers share an AO plane at one interface and a BO₂ plane at the other, and the barriers are the mean of the two. Those planes leave no charge even where the cations' valences differ, so any electron gas is left out.", "definitions": "The barrier for electrons is the second layer's conduction edge less the first's, and that for holes is the first's valence edge less the second's. Of the four methods, the last is the result, and the only one that the check against measurements speaks of. The substrate only sets the lattice in the plane. Strain is positive under tension, against a lattice that in an alloy is interpolated linearly between calculated ones.", "barriers_from_the_first_layer_into_the_second_eV": {"r²SCAN": {"electrons": 2.32, "holes": 0.073}, "HSE06": {"electrons": 2.57, "holes": -0.015}, "dielectric-dependent hybrid": {"electrons": 2.607, "holes": -0.019}, "that hybrid with spin–orbit coupling": {"electrons": 2.532, "holes": -0.081}}, "calculated_alignment": "between straddling and staggered, as one barrier is under 0.1 eV", "layers": [{"material": "SrSnO₃", "is_an_ordered_model_of_an_alloy": false, "strains_along_the_cell_vectors_in_the_plane_percent": [2.03, 2.03], "principal_strains_in_the_plane_percent": [2.03, 2.03], "strain_along_the_growth_percent": -1.48, "mean_bonds_A": {"Sn–O": 2.078}, "mean_B_O_B_angles_degrees": {"in the plane": 159.9, "across the plane": 155.3}, "electronic_permittivity_r2scan": 4.06, "share_of_exact_exchange": 0.246, "orbitals_of_the_edges_r2scan": {"valence": {"O 2p": 0.992, "Sr 4p": 0.005}, "conduction": {"O 2s": 0.223, "O 2p": 0.231, "Sn 5s": 0.447, "Sr 4s": 0.007, "Sr 5s": 0.091}}, "gap_eV": {"r²SCAN": 2.362, "HSE06": 3.249, "dielectric-dependent hybrid": 3.93, "that hybrid with spin–orbit coupling": 3.935}, "structure_before_relaxing_A": {"symbols": ["O", "O", "O", "O", "O", "O", "O", "O", "O", "O", "O", "O", "Sn", "Sn", "Sn", "Sn", "Sr", "Sr", "Sr", "Sr"], "cell": [[5.839, 0.0, 0.0], [0.0, 5.839, 0.0], [0.0, 0.0, 7.997134]], "positions": [[1.313775, 1.605725, -0.199917], [4.233275, 1.313775, 0.199917], [1.605725, 4.525225, -0.199917], [4.525225, 4.233275, 0.199917], [0.291966, 0.0, 1.999283], [2.627534, 2.9195, 1.999283], [1.313775, 1.605725, 4.198484], [4.233275, 1.313775, 3.79865], [1.605725, 4.525225, 4.198484], [4.525225, 4.233275, 3.79865], [-0.291966, 0.0, 5.99785], [3.211466, 2.9195, 5.99785], [0.0, 0.0, 0.0], [2.9195, 2.9195, 0.0], [0.0, 0.0, 3.998567], [2.9195, 2.9195, 3.998567], [2.9195, 0.0, 1.999283], [0.0, 2.9195, 1.999283], [2.9195, 0.0, 5.99785], [0.0, 2.9195, 5.99785]]}, "structure_after_relaxing_A": {"symbols": ["O", "O", "O", "O", "O", "O", "O", "O", "O", "O", "O", "O", "Sn", "Sn", "Sn", "Sn", "Sr", "Sr", "Sr", "Sr"], "cell": [[5.839, 0.0, 0.0], [0.0, 5.839, 0.0], [0.0, 0.0, 7.974003]], "positions": [[1.307789, 1.60917, 7.676494], [4.227289, 1.31033, 0.297509], [1.611711, 4.52867, 7.676494], [4.531211, 4.22983, 0.297509], [0.425934, 0.091807, 1.993501], [2.493566, 3.011307, 1.993501], [1.307789, 1.60917, 4.284511], [4.227289, 1.31033, 3.689492], [1.611711, 4.52867, 4.284511], [4.531211, 4.22983, 3.689492], [5.413066, -0.091807, 5.980503], [3.345434, 2.827693, 5.980503], [-0.0, 0.0, 0.0], [2.9195, 2.9195, 0.0], [0.0, 0.0, 3.987002], [2.9195, 2.9195, 3.987002], [2.951391, -0.149058, 1.993501], [-0.031891, 2.770442, 1.993501], [2.887609, 0.149058, 5.980503], [0.031891, 3.068558, 5.980503]]}}, {"material": "SrHfO₃", "is_an_ordered_model_of_an_alloy": false, "strains_along_the_cell_vectors_in_the_plane_percent": [1.02, 1.02], "principal_strains_in_the_plane_percent": [1.02, 1.02], "strain_along_the_growth_percent": -0.7, "mean_bonds_A": {"Hf–O": 2.09}, "mean_B_O_B_angles_degrees": {"in the plane": 159.4, "across the plane": 156.2}, "electronic_permittivity_r2scan": 4.08, "share_of_exact_exchange": 0.245, "orbitals_of_the_edges_r2scan": {"valence": {"O 2p": 0.981, "Hf 5p": 0.008, "Hf 4f": 0.009}, "conduction": {"O 2p": 0.017, "Hf 5d": 0.964, "Sr 5s": 0.013}}, "gap_eV": {"r²SCAN": 4.754, "HSE06": 5.804, "dielectric-dependent hybrid": 6.518, "that hybrid with spin–orbit coupling": 6.386}, "structure_before_relaxing_A": {"symbols": ["O", "O", "O", "O", "O", "O", "O", "O", "O", "O", "O", "O", "Hf", "Hf", "Hf", "Hf", "Sr", "Sr", "Sr", "Sr"], "cell": [[5.839, 0.0, 0.0], [0.0, 5.839, 0.0], [0.0, 0.0, 8.124343]], "positions": [[1.313775, 1.605725, -0.203112], [4.233275, 1.313775, 0.203112], [1.605725, 4.525225, -0.203112], [4.525225, 4.233275, 0.203112], [0.291944, 0.0, 2.031086], [2.627556, 2.9195, 2.031086], [1.313775, 1.605725, 4.265284], [4.233275, 1.313775, 3.859059], [1.605725, 4.525225, 4.265284], [4.525225, 4.233275, 3.859059], [-0.291944, 0.0, 6.093257], [3.211444, 2.9195, 6.093257], [0.0, 0.0, 0.0], [2.9195, 2.9195, 0.0], [0.0, 0.0, 4.062172], [2.9195, 2.9195, 4.062172], [2.9195, 0.0, 2.031086], [0.0, 2.9195, 2.031086], [2.9195, 0.0, 6.093257], [0.0, 2.9195, 6.093257]]}, "structure_after_relaxing_A": {"symbols": ["O", "O", "O", "O", "O", "O", "O", "O", "O", "O", "O", "O", "Hf", "Hf", "Hf", "Hf", "Sr", "Sr", "Sr", "Sr"], "cell": [[5.839, 0.0, 0.0], [0.0, 5.839, 0.0], [0.0, 0.0, 8.116554]], "positions": [[1.303327, 1.617306, 7.813027], [4.222827, 1.302194, 0.303527], [1.616173, 4.536806, 7.813027], [4.535673, 4.221694, 0.303527], [0.419897, 0.085104, 2.029138], [2.499603, 3.004604, 2.029138], [1.303327, 1.617306, 4.361804], [4.222827, 1.302194, 3.75475], [1.616173, 4.536806, 4.361804], [4.535673, 4.221694, 3.75475], [5.419103, -0.085104, 6.087415], [3.339397, 2.834396, 6.087415], [0.0, -0.0, 0.0], [2.9195, 2.9195, 0.0], [-0.0, -0.0, 4.058277], [2.9195, 2.9195, 4.058277], [2.952037, -0.139481, 2.029138], [-0.032537, 2.780019, 2.029138], [2.886963, 0.139481, 6.087415], [0.032537, 3.058981, 6.087415]]}}], "superlattice": {"thicknesses_A": {"SrHfO₃": 22.3, "SrSnO₃": 25.9}, "atoms_held": [1, 3, 6, 8, 11, 14, 17, 20, 23, 26, 29, 31, 34, 36, 39, 42, 45, 48, 51, 53, 56, 59, 63, 66, 70, 73, 76, 79, 82, 85, 89, 92, 95, 98, 102, 105, 108, 111, 115, 118], "structure_before_relaxing_A": {"symbols": ["O", "O", "O", "O", "O", "O", "O", "O", "O", "O", "O", "O", "O", "O", "O", "O", "O", "O", "O", "O", "O", "O", "O", "O", "O", "O", "O", "O", "O", "O", "O", "O", "O", "Hf", "Hf", "Hf", "Hf", "Hf", "Hf", "Hf", "Hf", "Hf", "Hf", "Hf", "Sr", "Sr", "Sr", "Sr", "Sr", "Sr", "Sr", "Sr", "Sr", "Sr", "Sr", "O", "O", "O", "O", "O", "O", "O", "O", "O", "O", "O", "O", "O", "O", "O", "O", "O", "O", "O", "O", "O", "O", "O", "O", "O", "O", "O", "O", "O", "O", "O", "O", "O", "O", "O", "O", "O", "O", "O", "Sn", "Sn", "Sn", "Sn", "Sn", "Sn", "Sn", "Sn", "Sn", "Sn", "Sn", "Sn", "Sn", "Sr", "Sr", "Sr", "Sr", "Sr", "Sr", "Sr", "Sr", "Sr", "Sr", "Sr", "Sr", "Sr"], "cell": [[5.839, 0.0, 0.0], [0.0, 5.839, 0.0], [0.0, 0.0, 48.236033]], "positions": [[1.303327, 1.617306, 47.932506], [1.303327, 1.617306, 7.813027], [1.303327, 1.617306, 15.929581], [4.222827, 1.302194, 8.420081], [4.222827, 1.302194, 16.536635], [1.616173, 4.536806, 47.932506], [1.616173, 4.536806, 7.813027], [1.616173, 4.536806, 15.929581], [4.535673, 4.221694, 8.420081], [4.535673, 4.221694, 16.536635], [0.419897, 0.085104, 2.029138], [0.419897, 0.085104, 10.145692], [0.419897, 0.085104, 18.262246], [2.499603, 3.004604, 2.029138], [2.499603, 3.004604, 10.145692], [2.499603, 3.004604, 18.262246], [1.303327, 1.617306, 4.361804], [1.303327, 1.617306, 12.478358], [1.303327, 1.617306, 20.594912], [4.222827, 1.302194, 3.75475], [4.222827, 1.302194, 11.871304], [4.222827, 1.302194, 19.987858], [1.616173, 4.536806, 4.361804], [1.616173, 4.536806, 12.478358], [1.616173, 4.536806, 20.594912], [4.535673, 4.221694, 3.75475], [4.535673, 4.221694, 11.871304], [4.535673, 4.221694, 19.987858], [5.419103, 5.753896, 6.087415], [5.419103, 5.753896, 14.203969], [3.339397, 2.834396, 6.087415], [3.339397, 2.834396, 14.203969], [3.339397, 2.834396, 22.320523], [0.0, 0.0, 0.0], [0.0, 0.0, 8.116554], [0.0, 0.0, 16.233108], [2.9195, 2.9195, 8.116554], [2.9195, 2.9195, 16.233108], [0.0, 0.0, 4.058277], [0.0, 0.0, 12.174831], [0.0, 0.0, 20.291385], [2.9195, 2.9195, 4.058277], [2.9195, 2.9195, 12.174831], [2.9195, 2.9195, 20.291385], [2.952037, 5.699519, 2.029138], [2.952037, 5.699519, 10.145692], [2.952037, 5.699519, 18.262246], [5.806463, 2.780019, 2.029138], [5.806463, 2.780019, 10.145692], [5.806463, 2.780019, 18.262246], [2.886963, 0.139481, 6.087415], [2.886963, 0.139481, 14.203969], [0.032537, 3.058981, 6.087415], [0.032537, 3.058981, 14.203969], [0.032537, 3.058981, 22.320523], [1.307789, 1.60917, 24.016515], [1.307789, 1.60917, 31.990518], [1.307789, 1.60917, 39.964521], [4.227289, 1.31033, 24.611533], [4.227289, 1.31033, 32.585536], [4.227289, 1.31033, 40.559539], [4.227289, 1.31033, 0.297509], [1.611711, 4.52867, 24.016515], [1.611711, 4.52867, 31.990518], [1.611711, 4.52867, 39.964521], [4.531211, 4.22983, 24.611533], [4.531211, 4.22983, 32.585536], [4.531211, 4.22983, 40.559539], [4.531211, 4.22983, 0.297509], [0.425934, 0.091807, 26.307525], [0.425934, 0.091807, 34.281528], [0.425934, 0.091807, 42.255531], [2.493566, 3.011307, 26.307525], [2.493566, 3.011307, 34.281528], [2.493566, 3.011307, 42.255531], [1.307789, 1.60917, 28.598535], [1.307789, 1.60917, 36.572538], [1.307789, 1.60917, 44.546541], [4.227289, 1.31033, 28.003516], [4.227289, 1.31033, 35.977519], [4.227289, 1.31033, 43.951522], [1.611711, 4.52867, 28.598535], [1.611711, 4.52867, 36.572538], [1.611711, 4.52867, 44.546541], [4.531211, 4.22983, 28.003516], [4.531211, 4.22983, 35.977519], [4.531211, 4.22983, 43.951522], [5.413066, 5.747193, 22.320524], [5.413066, 5.747193, 30.294527], [5.413066, 5.747193, 38.26853], [5.413066, 5.747193, 46.242533], [3.345434, 2.827693, 30.294527], [3.345434, 2.827693, 38.26853], [3.345434, 2.827693, 46.242533], [0.0, 0.0, 24.314024], [0.0, 0.0, 32.288027], [0.0, 0.0, 40.26203], [2.9195, 2.9195, 24.314024], [2.9195, 2.9195, 32.288027], [2.9195, 2.9195, 40.26203], [2.9195, 2.9195, -0.0], [0.0, 0.0, 28.301026], [0.0, 0.0, 36.275029], [0.0, 0.0, 44.249032], [2.9195, 2.9195, 28.301026], [2.9195, 2.9195, 36.275029], [2.9195, 2.9195, 44.249032], [2.951391, 5.689942, 26.307525], [2.951391, 5.689942, 34.281528], [2.951391, 5.689942, 42.255531], [5.807109, 2.770442, 26.307525], [5.807109, 2.770442, 34.281528], [5.807109, 2.770442, 42.255531], [2.887609, 0.149058, 22.320524], [2.887609, 0.149058, 30.294527], [2.887609, 0.149058, 38.26853], [2.887609, 0.149058, 46.242533], [0.031891, 3.068558, 30.294527], [0.031891, 3.068558, 38.26853], [0.031891, 3.068558, 46.242533]]}, "structure_after_relaxing_A": {"symbols": ["O", "O", "O", "O", "O", "O", "O", "O", "O", "O", "O", "O", "O", "O", "O", "O", "O", "O", "O", "O", "O", "O", "O", "O", "O", "O", "O", "O", "O", "O", "O", "O", "O", "Hf", "Hf", "Hf", "Hf", "Hf", "Hf", "Hf", "Hf", "Hf", "Hf", "Hf", "Sr", "Sr", "Sr", "Sr", "Sr", "Sr", "Sr", "Sr", "Sr", "Sr", "Sr", "O", "O", "O", "O", "O", "O", "O", "O", "O", "O", "O", "O", "O", "O", "O", "O", "O", "O", "O", "O", "O", "O", "O", "O", "O", "O", "O", "O", "O", "O", "O", "O", "O", "O", "O", "O", "O", "O", "O", "Sn", "Sn", "Sn", "Sn", "Sn", "Sn", "Sn", "Sn", "Sn", "Sn", "Sn", "Sn", "Sn", "Sr", "Sr", "Sr", "Sr", "Sr", "Sr", "Sr", "Sr", "Sr", "Sr", "Sr", "Sr", "Sr"], "cell": [[5.839, 0.0, 0.0], [0.0, 5.839, 0.0], [0.0, 0.0, 48.236033]], "positions": [[1.325975, 1.606122, 47.967044], [1.303327, 1.617306, 7.813027], [1.303667, 1.617403, 15.931274], [4.222827, 1.302194, 8.420081], [4.222607, 1.302739, 16.536473], [1.603272, 4.520808, 47.969241], [1.616173, 4.536806, 7.813027], [1.61566, 4.53694, 15.931185], [4.535673, 4.221694, 8.420081], [4.53569, 4.222217, 16.536474], [0.40669, 0.081292, 2.036045], [0.419897, 0.085104, 10.145692], [0.414931, 0.084037, 18.263886], [2.506954, 3.000918, 2.025549], [2.499603, 3.004604, 10.145692], [2.504082, 3.003469, 18.263806], [1.301912, 1.619578, 4.358298], [1.303327, 1.617306, 12.478358], [1.298855, 1.62414, 20.577062], [4.21938, 1.300478, 3.761532], [4.222827, 1.302194, 11.871304], [4.222715, 1.305632, 19.995215], [1.615596, 4.53683, 4.35574], [1.616173, 4.536806, 12.478358], [1.619835, 4.54359, 20.577065], [4.537088, 4.220833, 3.763308], [4.535673, 4.221694, 11.871304], [4.534868, 4.225318, 19.995188], [5.419167, 5.755179, 6.089859], [5.419103, 5.753896, 14.203969], [3.33696, 2.835466, 6.084188], [3.339397, 2.834396, 14.203969], [3.323703, 2.83827, 22.320832], [0.004979, 0.004937, 0.018247], [0.0, 0.0, 8.116554], [-0.000919, 0.000525, 16.23318], [2.9195, 2.9195, 8.116554], [2.920228, 2.920006, 16.233206], [-0.003471, 0.001632, 4.062305], [0.0, 0.0, 12.174831], [0.004329, 0.002937, 20.288603], [2.921179, 2.919822, 4.056794], [2.9195, 2.9195, 12.174831], [2.914725, 2.92241, 20.288549], [2.945322, 5.706311, 2.019546], [2.952037, 5.699519, 10.145692], [2.95142, 5.702961, 18.268546], [5.802546, 2.791815, 2.022783], [5.806463, 2.780019, 10.145692], [5.806679, 2.783341, 18.268478], [2.88643, 0.13905, 6.084318], [2.886963, 0.139481, 14.203969], [0.032327, 3.059015, 6.08503], [0.032537, 3.058981, 14.203969], [0.033369, 3.05928, 22.332278], [1.311077, 1.600066, 24.008309], [1.307789, 1.60917, 31.990518], [1.307519, 1.608911, 39.964304], [4.22486, 1.301182, 24.614611], [4.227289, 1.31033, 32.585536], [4.227393, 1.308503, 40.559517], [4.241775, 1.333572, 0.309819], [1.607909, 4.519461, 24.008313], [1.611711, 4.52867, 31.990518], [1.612436, 4.528362, 39.963157], [4.533259, 4.220782, 24.614708], [4.531211, 4.22983, 32.585536], [4.532622, 4.228207, 40.558881], [4.509226, 4.248343, 0.309915], [0.42849, 0.088735, 26.30679], [0.425934, 0.091807, 34.281528], [0.429179, 0.088821, 42.253741], [2.490914, 3.008291, 26.306799], [2.493566, 3.011307, 34.281528], [2.492726, 3.012391, 42.255982], [1.306892, 1.607127, 28.598621], [1.307789, 1.60917, 36.572538], [1.315565, 1.603451, 44.547257], [4.226141, 1.305989, 28.003416], [4.227289, 1.31033, 35.977519], [4.227406, 1.30753, 43.948427], [1.612513, 4.526598, 28.598672], [1.611711, 4.52867, 36.572538], [1.613603, 4.523358, 44.552725], [4.532337, 4.225435, 28.003421], [4.531211, 4.22983, 35.977519], [4.533968, 4.222948, 43.949557], [5.433734, 5.757399, 22.320857], [5.413106, 5.744972, 30.294234], [5.413066, 5.747193, 38.26853], [5.444115, 5.765237, 46.230946], [3.345285, 2.825446, 30.294227], [3.345434, 2.827693, 38.26853], [3.352932, 2.830759, 46.247688], [-0.005076, -0.007182, 24.313868], [0.0, 0.0, 32.288027], [0.000647, -0.001058, 40.260675], [2.92437, 2.912223, 24.313887], [2.9195, 2.9195, 32.288027], [2.919586, 2.918802, 40.262729], [2.915446, 2.924733, 0.02061], [0.00035, -0.00314, 28.300391], [0.0, 0.0, 36.275029], [-0.000412, -0.00458, 44.243224], [2.919072, 2.916367, 28.300388], [2.9195, 2.9195, 36.275029], [2.924764, 2.9167, 44.251446], [2.951435, 5.684346, 26.309518], [2.951391, 5.689942, 34.281528], [2.953024, 5.687542, 42.254308], [5.806979, 2.764813, 26.309556], [5.807109, 2.770442, 34.281528], [5.808463, 2.76828, 42.252479], [2.886294, 0.139105, 22.332168], [2.887568, 0.147773, 30.294379], [2.887609, 0.149058, 38.26853], [2.897049, 0.14365, 46.235158], [0.031859, 3.067296, 30.29435], [0.031891, 3.068558, 38.26853], [0.041161, 3.054228, 46.231041]]}}, "run_times": ["r²SCAN relaxation of a strained layer in the DFT code, 4 runs (20 atoms): 37 to 85 s each on 16 vCPUs (AMD EPYC, Intel Xeon).", "r²SCAN bands and permittivity of a strained layer in the DFT code, 2 runs (20 atoms): 79 to 98 s each on 16 vCPUs (AMD EPYC).", "r²SCAN, HSE06, dielectric-dependent hybrid and spin–orbit levels of a strained layer in the DFT code, 2 runs (20 atoms): 161 to 246 s each on 16 vCPUs (AMD EPYC, Intel Xeon).", "r²SCAN relaxation of the superlattice (120 atoms): 332 s on 16 vCPUs (Intel Xeon)."]}